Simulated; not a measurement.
{"film": "amorphous InGaZnO₄ of low density (5.53 g/cm³)", "defect": "an oxygen vacancy", "method": "Plane-wave PAW DFT in VASP 6.6.1, with the potentials In_d, Ga_d_GW, Zn, O and H, at 450 eV, in a periodic amorphous cell of about 72 metal atoms, made self-consistent at the one k-point (¼, ¼, ¼). Each run begins with a rough one in PBEsol, which in a charged cell gives a BRMIX warning, as it starts from neutral atoms. Every run is a single point at a structure that r²SCAN relaxed in our DFT code, in a cell that a learned potential had quenched. A defect's structure is a minimum from a search about one site. It needn't be the lowest there, nor its charge the stable one. The cell has one defect for about 100 O, and a uniform background cancels any charge. Its O are matched to the perfect film's by the least movement, which also names any vacant site, and a distance from the defect is from the nearest of that site and its H. r²SCAN and LAK are meta-GGAs, and HSE06 is a screened hybrid. A quadrupole coupling, as NMR sees it, is C_Q = eQV_zz/h, where V_zz is the largest principal value in size of the electric field gradient at the nucleus, with the atoms at rest and no spin. η is that tensor's asymmetry, from 0 to 1, and near 1 the sign of C_Q means little. Q is 2.85783 for ²H, −25.58 for ¹⁷O, 772 for ¹¹⁵In, 107 for ⁷¹Ga and 122 for ⁶⁷Zn, in mb (Pyykkö, Mol. Phys. 116, 1328, 2018), the last good to 8%. The cores are frozen, so their polarisation is left out. The atoms described are any H, any hydroxyl's O, the nearest metal to any H on metal and, where electrons are trapped, the nearby metal or pair of metals whose spheres gain most s electrons in r²SCAN. Beside an H, those must also match the metals that hold the electrons in our DFT code. If that leaves no O or no metal, the most changed one is added, which is that within 4 Å whose 1s level the defect moves most, up or down. In, Ga and Zn count as bonded to O within 2.65, 2.35 and 2.5 Å, and to H within 2.45, 2.2 and 2.25, and H to O within 1.3.", "film's_making": "The film is modelled by 8 cubic, periodic and stoichiometric cells of 168 atoms, with no surface and no hydrogen of their own. A learned potential cooled each from a melt, at 10 K/ps from 1,900 to 700 K, in a swollen box that it then released, which left it less dense, with wider voids. r²SCAN relaxed the cells to zero pressure, though a cube keeps a shear stress of about 1 GPa, and aged them: it put a vacancy (neutral, and +2) or a proton at each O, or a hydride beside each metal atom, relaxed, undid that and relaxed again, and kept any form that was over 0.04 eV lower with no O–O or metal–metal bond. A wider search can still find lower ones. A sputtered or ALD film isn't made so, and its structure may differ.", "known_errors": "Against PySCF's r²SCAN with all electrons in 11 small molecules, the gradients at In, Ga and Zn were on average 10 to 12% too small with the usual potentials, and 2 to 4% with semicore ones, which free the next s and p shells. With either they were about 4% too small at O, and 3% too large at H. In four cells of amorphous InGaZnO₄, semicore potentials raised In's by 10%, Ga's by 9% and Zn's by 4%. No value here is corrected for that. In five defects' cells with the usual potentials, a cutoff of 600 eV or four k-points moved an element's in r²SCAN by under 1% on average. No larger cell was tried, and no second code has repeated a film.", "lab_check": "Against seven measured couplings of Zn, Ga and O in crystalline oxides and hydroxides, r²SCAN's median miss was 20%, which misses our bar of 15%, LAK's 20% and HSE06's 18%. r²SCAN's were 20 to 26% too small at three Ga, 43% at the one Zn, and up to 17% too large at three O. With semicore potentials, which we tried afterwards, its median miss was 18%. We found none at In or H, or in a film.", "series": "Quadrupole couplings: oxygen vacancies in amorphous InGaZnO₄ of low density (5.53 g/cm³)", "cell": {"name": "cell 1, site 110", "atoms_with_no_defect": "In24 Ga24 Zn24 O96", "side_Å": 13.11, "film's_density_g/cm³": 5.53}, "charge": "+2", "metals_about_the_vacant_site_in_the_perfect_film": "InZn3", "atoms_within_4_Å_of_the_defect_or_described_below,_by_their_numbers_in_this_cell,_xyz_in_Å": "the vacant site: 0.00 0.00 0.00; Zn 53: 1.40 -1.21 0.94; In 15: -0.86 -1.39 -1.52; O 143: 2.26 0.48 0.14; O 155: 0.72 -2.32 -0.45; O 82: -1.45 0.57 -2.01; Zn 48: 1.44 1.92 1.17; Zn 49: -0.13 2.02 -1.91; O 89: 0.22 2.77 -0.18; O 140: -2.35 -1.75 -0.02; O 162: -2.15 0.68 1.94; O 90: 1.18 -0.65 2.83; Ga 46: 2.76 0.52 -1.65; Ga 44: -3.19 -0.42 0.96; Zn 64: -1.47 2.85 1.23; O 129: 1.65 1.52 -2.65; O 120: 0.16 2.42 2.57; O 97: 2.73 -1.19 -2.38; Zn 58: -3.12 1.67 -1.49; O 159: 3.30 -1.63 1.43", "nuclei": [{"nucleus": "¹⁷O of atom 143", "is": "the most changed O within 4 Å", "neighbours_(and_how_many_O_each_metal_has)": "Ga at 1.86 Å (4 O), Zn at 1.94 Å (4 O), Zn at 2.06 Å (4 O), Zn at 2.09 Å (5 O)", "from_the_defect_Å": 2.32, "in_the_perfect_film": "Ga at 1.80 Å (4 O), Zn at 1.87 Å (4 O), Zn at 1.97 Å (4 O)", "moved_from_there_Å": 0.53, "in_the_perfect_film_in_r²SCAN": {"C_Q_MHz": 4.53, "η": 0.94}, "C_Q_MHz": {"r²SCAN": -3.01, "LAK": -2.83, "HSE06": -3.15}, "η": {"r²SCAN": 0.68, "LAK": 0.72, "HSE06": 0.64}}, {"nucleus": "⁶⁷Zn of atom 53", "is": "the most changed metal within 4 Å", "neighbours": "O at 1.90, 1.99, 2.01 and 2.06 Å; nearest metal Ga at 2.73 Å", "from_the_defect_Å": 2.07, "in_the_perfect_film": "O at 1.91, 1.92, 1.96 and 1.97 Å; nearest metal Ga at 2.83 Å", "moved_from_there_Å": 0.54, "in_the_perfect_film_in_r²SCAN": {"C_Q_MHz": 43.0, "η": 0.3}, "C_Q_MHz": {"r²SCAN": -23.4, "LAK": -23.6, "HSE06": -24.7}, "η": {"r²SCAN": 0.52, "LAK": 0.53, "HSE06": 0.48}}], "other_atoms_within_4_Å": {"columns": "the atom (and its neighbours), its distance from the defect in Å, C_Q in MHz in the perfect film in r²SCAN, the same here in r²SCAN, LAK and HSE06, and η here in r²SCAN", "rows": ["In 15 (5 O, was 6 O) 2.23 163 -228 -226 -243 0.14", "O 155 (In2Zn2) 2.47 3.24 3.37 3.11 3.55 0.54", "O 82 (InZn3) 2.54 2.49 -3.42 -3.21 -3.62 0.70", "Zn 48 (4 O) 2.66 -21.8 32.1 32.7 32.4 0.59", "Zn 49 (4 O) 2.78 21.2 17.9 18.4 18.0 0.36", "O 89 (GaZn3, was GaZn2) 2.78 4.23 2.58 2.43 2.65 0.43", "O 140 (In2Ga) 2.93 4.84 5.34 4.80 5.65 0.34", "O 162 (Ga2Zn) 2.98 4.62 3.77 3.48 3.92 0.97", "O 90 (InGaZn) 3.13 5.53 5.79 5.43 5.94 0.20", "Ga 46 (4 O) 3.26 -10.4 -7.9 -7.8 -8.1 0.29", "Ga 44 (4 O) 3.36 20.8 -19.0 -18.9 -19.9 0.98", "Zn 64 (6 O, was 4 O) 3.44 -23.6 19.8 20.3 20.0 0.26", "O 129 (Ga2Zn) 3.47 5.53 5.17 4.73 5.39 0.93", "O 120 (InZn3, was In2Zn2) 3.54 -1.98 1.40 1.36 1.42 0.90", "O 97 (Ga2Zn) 3.81 5.34 5.25 4.83 5.47 0.57", "Zn 58 (4 O) 3.84 17.2 -16.0 -16.2 -16.6 0.61", "O 159 (InGaZn2, was InGaZn) 3.95 -5.04 -2.66 -2.48 -2.83 0.47"]}, "run_times": ["r²SCAN ground state, with core levels and field gradients, in VASP, 2 runs (167 to 168 atoms): 932 to 1,008 s each on 16 vCPUs (AMD EPYC).", "LAK ground state, with core levels and field gradients, in VASP (167 atoms): 797 s on 16 vCPUs (AMD EPYC).", "HSE06 ground state, with core levels and field gradients, in VASP (167 atoms): 2,099 s on 16 vCPUs (Intel Xeon)."]}